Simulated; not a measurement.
{"material": "monolayer GaS on Pd(111)", "family": "contacts to monolayer semiconductors", "design": {"channel": "GaS", "contact": "Pd", "face": null}, "system": "monolayer GaS on Pd(111)", "channel": "GaS", "contact": "Pd", "contact_structure": "fcc", "contact_face": "(111)", "method": "One unstrained sheet on a slab of the contact, relaxed in r²SCAN+rVV10 by our DFT code, with 0.1 eV of Gaussian smearing, from a structure that the learned potential PET-MAD had chosen and relaxed. The free sheet's HSE06 band edges, with spin–orbit shifts from r²SCAN in VASP, are placed by the electrostatic potential at the sheet's innermost atoms. The values are the cells' weighted mean.", "check_against_measurements": {"summary": "Against published spectra of 18 monolayers on clean conductors (such as those of Bruix et al.), hole barriers were 0.20 eV off (root mean square, and 0.64 at worst), and the change from one channel to another 0.13 eV off, while three monolayer transistors' electron barriers (Xing et al. and Liu et al.) were 0.16 to 0.63 eV under the calculated ones. The change from one contact to another is much less sure: in those spectra it was 0.23 eV off, no better than predicting no change (0.20), and in devices, mostly of thicker flakes that were calculated as one sheet, it was 0.34 eV off against 0.42, a gain that rests on one laboratory's series, with only 5 of 14 large calculated changes measured at half their size or more. One more measured contact gave no result, as its relaxation didn't settle. A later comparison, with one spectrum each of MoSSe, WSSe, PtTe₂, phosphorene, arsenene and PbI₂ (such as that of Sakano et al.), was worse: their hole barriers were 0.38 eV off (0.73 for phosphorene), and a change of channel 0.41 eV, against 0.73 for predicting none. Beyond those, only the dichalcogenides of Mo and W, PtSe₂, InSe and GaSe were compared. The other properties, the metallic compounds and most of the other contacts weren't.", "properties": {"electron barrier": {"bar": "missed, with an error of 0.23 eV in a change of contact in spectra, against 0.20 for predicting no change, though it met the bar in devices and, over all the spectra, for a change of channel", "least_change_taken_as_resolved": "0.45 eV"}, "hole barrier": {"bar": "missed, with an error of 0.23 eV in a change of contact in spectra, against 0.20 for predicting no change, though it met the bar in devices and, over all the spectra, for a change of channel", "least_change_taken_as_resolved": "0.45 eV"}}, "failed": {"a barrier's change between two contacts, against spectra": "an error in a change of 0.23 eV, against a bar of 0.40 and 0.20 for predicting no change, though it beat that against devices"}}, "limits": "This is an ideal, clean and static contact to an undoped sheet, unlike a metal that is evaporated straight onto one. The free sheet's edges are moved rigidly, which leaves out the contact's screening of the gap and the mixing of their states. Barriers read from transistors can be far lower. Only pure Fe, Co and Ni have spin, and no charge density wave is looked for, though a contact's free top layer can relax into one. The sheet can shift one thin slab's work function by up to about 0.3 eV.", "caution": "Some of these results are doubtful; see the notes after them.", "definitions": "The electron barrier is the sheet's conduction edge less the Fermi level, and the hole barrier the Fermi level less its valence edge. The spacing is between the two facing planes of atoms. The work of separation parts the two without letting either relax.", "free_sheet": {"structure": "GaSe type", "lattice_A": [3.576, 3.576], "ionisation_energy_eV": 6.808, "electron_affinity_eV": 3.534}, "values": {"electron_barrier_eV": 1.148, "hole_barrier_eV": 2.126, "work_function_of_slab_underside_eV": 5.358, "vacuum_level_change_on_adding_sheet_eV": -0.677, "rigid_work_of_separation_J_per_m2": 1.14, "spacing_between_outer_planes_A": 2.22}, "cells": [{"contact_thickness": "4 planes", "contact_strains": [-0.0069, -0.0069], "area_A2": 77.52, "weight": 0.5, "values": {"electron_barrier_eV": 1.173, "hole_barrier_eV": 2.101, "work_function_of_slab_underside_eV": 5.382, "vacuum_level_change_on_adding_sheet_eV": -0.677, "rigid_work_of_separation_J_per_m2": 1.132, "spacing_between_outer_planes_A": 2.222}, "largest_force_eV_per_A": 0.008, "structure_from_learned_potential": {"cell_A": [[-1.788, 9.291, 0.0], [-7.152, -6.194, 0.0], [0.0, 0.0, 27.824]], "symbols": ["Ga", "Ga", "S", "S", "Ga", "Ga", "S", "S", "Ga", "Ga", "S", "S", "Ga", "Ga", "S", "S", "Ga", "Ga", "S", "S", "Ga", "Ga", "S", "S", "Ga", "Ga", "S", "S", "Pd", "Pd", "Pd", "Pd", "Pd", "Pd", "Pd", "Pd", "Pd", "Pd", "Pd", "Pd", "Pd", "Pd", "Pd", "Pd", "Pd", "Pd", "Pd", "Pd", "Pd", "Pd", "Pd", "Pd", "Pd", "Pd", "Pd", "Pd", "Pd", "Pd", "Pd", "Pd", "Pd", "Pd", "Pd", "Pd", "Pd", "Pd", "Pd", "Pd", "Pd", "Pd", "Pd", "Pd", "Pd", "Pd", "Pd", "Pd"], "positions_A": [[-8.953, 0.03, 19.687], [-8.957, 0.021, 17.218], [-8.937, 2.087, 20.786], [-8.944, 2.119, 16.107], [-10.733, 3.122, 19.731], [-10.715, 3.107, 17.286], [-10.738, 5.184, 20.824], [-10.733, 5.178, 16.212], [-7.154, 3.12, 19.687], [-7.15, 3.123, 17.219], [-7.151, 5.183, 20.776], [-7.199, 5.209, 16.116], [-8.956, 6.219, 19.73], [-8.951, 6.234, 17.285], [-8.956, 8.294, 20.787], [-8.978, 8.262, 16.104], [-3.584, 3.113, 19.728], [-3.598, 3.101, 17.282], [-3.59, 5.196, 20.775], [-3.586, 5.133, 16.112], [-5.374, 6.216, 19.671], [-5.37, 6.212, 17.198], [-5.382, 8.272, 20.777], [-5.327, 8.296, 16.114], [-7.166, 9.305, 19.687], [-7.157, 9.296, 17.218], [-7.169, 11.368, 20.783], [-7.13, 11.353, 16.104], [-0.014, -0.027, 13.868], [-0.864, 4.648, 13.866], [-1.787, 2.067, 13.867], [-2.723, -0.517, 13.874], [-3.575, -3.095, 13.786], [-2.69, 6.719, 13.812], [-3.558, 4.17, 13.872], [-4.484, 1.578, 13.868], [-5.366, -1.04, 13.814], [-6.232, -3.645, 13.872], [-6.247, 3.616, 13.812], [-7.151, 1.033, 13.8], [-7.45, 2.581, 11.556], [-6.556, -2.065, 11.556], [-0.298, 1.548, 11.556], [-1.192, -1.032, 11.556], [-3.874, 5.678, 11.556], [-1.192, 6.194, 11.556], [-2.086, 3.613, 11.556], [-2.98, 1.032, 11.556], [-3.874, -1.548, 11.556], [-4.768, -4.129, 11.556], [-4.768, 3.097, 11.556], [-5.662, 0.516, 11.556], [-5.96, 2.065, 9.29], [-5.066, -2.581, 9.29], [-7.748, 4.129, 9.29], [-1.49, 7.742, 9.29], [-2.384, 5.161, 9.29], [-6.854, -0.516, 9.29], [-0.596, 3.097, 9.29], [-1.49, 0.516, 9.29], [-2.384, -2.065, 9.29], [-5.066, 4.645, 9.29], [-3.278, 2.581, 9.29], [-4.172, 0.0, 9.29], [-4.47, 1.548, 7.0], [-5.364, 6.194, 7.0], [-6.258, 3.613, 7.0], [-7.152, 1.032, 7.0], [-0.894, 4.645, 7.0], [-5.364, -1.032, 7.0], [-6.258, -3.613, 7.0], [0.0, 0.0, 7.0], [-2.682, 6.71, 7.0], [-3.576, 4.129, 7.0], [-1.788, 2.065, 7.0], [-2.682, -0.516, 7.0]]}, "structure_after_dft": {"cell_A": [[-1.788, 9.291, 0.0], [-7.152, -6.194, 0.0], [0.0, 0.0, 27.824]], "symbols": ["Ga", "Ga", "S", "S", "Ga", "Ga", "S", "S", "Ga", "Ga", "S", "S", "Ga", "Ga", "S", "S", "Ga", "Ga", "S", "S", "Ga", "Ga", "S", "S", "Ga", "Ga", "S", "S", "Pd", "Pd", "Pd", "Pd", "Pd", "Pd", "Pd", "Pd", "Pd", "Pd", "Pd", "Pd", "Pd", "Pd", "Pd", "Pd", "Pd", "Pd", "Pd", "Pd", "Pd", "Pd", "Pd", "Pd", "Pd", "Pd", "Pd", "Pd", "Pd", "Pd", "Pd", "Pd", "Pd", "Pd", "Pd", "Pd", "Pd", "Pd", "Pd", "Pd", "Pd", "Pd", "Pd", "Pd", "Pd", "Pd", "Pd", "Pd"], "positions_A": [[-8.948, 0.01, 19.666], [-8.945, 0.011, 17.216], [-8.956, 2.071, 20.752], [-8.953, 2.086, 16.063], [-10.737, 3.103, 19.674], [-10.732, 3.08, 17.237], [-10.745, 5.178, 20.734], [-10.743, 5.176, 16.175], [-7.176, 3.107, 19.666], [-7.176, 3.102, 17.217], [-7.16, 5.179, 20.728], [-7.185, 5.177, 16.081], [-8.952, 6.22, 19.675], [-8.937, 6.238, 17.239], [-8.948, 8.279, 20.752], [-8.963, 8.274, 16.06], [-3.605, 3.11, 19.671], [-3.629, 3.116, 17.233], [-3.598, 5.182, 20.728], [-3.583, 5.165, 16.072], [-5.38, 6.21, 19.632], [-5.379, 6.21, 17.18], [-5.382, 8.266, 20.728], [-5.375, 8.288, 16.074], [-7.168, 9.316, 19.664], [-7.172, 9.321, 17.214], [-7.176, 11.374, 20.752], [-7.166, 11.366, 16.052], [-0.012, -0.025, 13.872], [-0.866, 4.647, 13.871], [-1.788, 2.066, 13.856], [-2.72, -0.521, 13.882], [-3.575, -3.098, 13.8], [-2.692, 6.717, 13.858], [-3.56, 4.165, 13.881], [-4.483, 1.57, 13.871], [-5.364, -1.046, 13.858], [-6.233, -3.645, 13.881], [-6.245, 3.615, 13.858], [-7.151, 1.031, 13.835], [-7.45, 2.581, 11.565], [-6.556, -2.065, 11.565], [-0.298, 1.548, 11.565], [-1.192, -1.032, 11.565], [-3.874, 5.678, 11.565], [-1.192, 6.194, 11.565], [-2.086, 3.613, 11.565], [-2.98, 1.032, 11.565], [-3.874, -1.548, 11.565], [-4.768, -4.129, 11.565], [-4.768, 3.097, 11.565], [-5.662, 0.516, 11.565], [-5.96, 2.065, 9.306], [-5.066, -2.581, 9.306], [-7.748, 4.129, 9.306], [-1.49, 7.742, 9.306], [-2.384, 5.161, 9.306], [-6.854, -0.516, 9.306], [-0.596, 3.097, 9.306], [-1.49, 0.516, 9.306], [-2.384, -2.065, 9.306], [-5.066, 4.645, 9.306], [-3.278, 2.581, 9.306], [-4.172, 0.0, 9.306], [-4.47, 1.548, 7.028], [-5.364, 6.194, 7.028], [-6.258, 3.613, 7.028], [-7.152, 1.032, 7.028], [-0.894, 4.645, 7.028], [-5.364, -1.032, 7.028], [-6.258, -3.613, 7.028], [0.0, 0.0, 7.028], [-2.682, 6.71, 7.028], [-3.576, 4.129, 7.028], [-1.788, 2.065, 7.028], [-2.682, -0.516, 7.028]]}}, {"contact_thickness": "5 planes", "contact_strains": [-0.0069, -0.0069], "area_A2": 77.52, "weight": 0.5, "values": {"electron_barrier_eV": 1.123, "hole_barrier_eV": 2.151, "work_function_of_slab_underside_eV": 5.333, "vacuum_level_change_on_adding_sheet_eV": -0.677, "rigid_work_of_separation_J_per_m2": 1.148, "spacing_between_outer_planes_A": 2.218}, "largest_force_eV_per_A": 0.014, "structure_from_learned_potential": {"cell_A": [[-1.788, 9.291, 0.0], [-7.152, -6.194, 0.0], [0.0, 0.0, 30.1]], "symbols": ["Ga", "Ga", "S", "S", "Ga", "Ga", "S", "S", "Ga", "Ga", "S", "S", "Ga", "Ga", "S", "S", "Ga", "Ga", "S", "S", "Ga", "Ga", "S", "S", "Ga", "Ga", "S", "S", "Pd", "Pd", "Pd", "Pd", "Pd", "Pd", "Pd", "Pd", "Pd", "Pd", "Pd", "Pd", "Pd", "Pd", "Pd", "Pd", "Pd", "Pd", "Pd", "Pd", "Pd", "Pd", "Pd", "Pd", "Pd", "Pd", "Pd", "Pd", "Pd", "Pd", "Pd", "Pd", "Pd", "Pd", "Pd", "Pd", "Pd", "Pd", "Pd", "Pd", "Pd", "Pd", "Pd", "Pd", "Pd", "Pd", "Pd", "Pd", "Pd", "Pd", "Pd", "Pd", "Pd", "Pd", "Pd", "Pd", "Pd", "Pd", "Pd", "Pd"], "positions_A": [[-5.368, -3.074, 22.007], [-5.351, -3.089, 19.562], [-5.373, -1.012, 23.1], [-5.369, -1.017, 18.487], [-7.159, 0.014, 22.005], [-7.173, 0.002, 19.558], [-7.165, 2.097, 23.05], [-7.161, 2.034, 18.388], [-3.592, 0.022, 22.007], [-3.587, 0.038, 19.561], [-3.592, 2.098, 23.062], [-3.614, 2.067, 18.38], [-5.376, 3.124, 21.962], [-5.38, 3.117, 19.493], [-5.36, 5.181, 23.061], [-5.368, 5.213, 18.382], [-0.009, 0.02, 21.946], [-0.006, 0.017, 19.473], [-0.017, 2.076, 23.052], [0.037, 2.101, 18.388], [-1.802, 3.108, 21.963], [-1.792, 3.1, 19.493], [-1.805, 5.172, 23.059], [-1.765, 5.157, 18.381], [-3.577, 6.214, 21.962], [-3.573, 6.218, 19.494], [-3.574, 8.277, 23.051], [-3.623, 8.304, 18.391], [0.0, 0.003, 16.063], [-0.91, 4.676, 16.144], [-1.791, 2.057, 16.091], [-2.657, -0.548, 16.148], [-3.59, -3.124, 16.145], [-2.671, 6.714, 16.088], [-3.576, 4.13, 16.077], [-4.44, 1.552, 16.143], [-5.363, -1.029, 16.143], [-6.3, -3.613, 16.15], [-6.266, 3.623, 16.089], [-7.134, 1.074, 16.148], [-7.45, 2.581, 13.831], [-6.556, -2.065, 13.831], [-0.298, 1.548, 13.831], [-1.192, -1.032, 13.831], [-3.874, 5.678, 13.831], [-1.192, 6.194, 13.831], [-2.086, 3.613, 13.831], [-2.98, 1.032, 13.831], [-3.874, -1.548, 13.831], [-4.768, -4.129, 13.831], [-4.768, 3.097, 13.831], [-5.662, 0.516, 13.831], [-5.96, 2.065, 11.559], [-5.066, -2.581, 11.559], [-7.748, 4.129, 11.559], [-1.49, 7.742, 11.559], [-2.384, 5.161, 11.559], [-6.854, -0.516, 11.559], [-0.596, 3.097, 11.559], [-1.49, 0.516, 11.559], [-2.384, -2.065, 11.559], [-5.066, 4.645, 11.559], [-3.278, 2.581, 11.559], [-4.172, 0.0, 11.559], [-4.47, 1.548, 9.291], [-5.364, 6.194, 9.291], [-6.258, 3.613, 9.291], [-7.152, 1.032, 9.291], [-0.894, 4.645, 9.291], [-5.364, -1.032, 9.291], [-6.258, -3.613, 9.291], [0.0, 0.0, 9.291], [-2.682, 6.71, 9.291], [-3.576, 4.129, 9.291], [-1.788, 2.065, 9.291], [-2.682, -0.516, 9.291], [-2.98, 1.032, 7.0], [-3.874, 5.678, 7.0], [-4.768, 3.097, 7.0], [-5.662, 0.516, 7.0], [-6.556, -2.065, 7.0], [-3.874, -1.548, 7.0], [-6.556, 5.161, 7.0], [-7.45, 2.581, 7.0], [-1.192, 6.194, 7.0], [-2.086, 3.613, 7.0], [-0.298, 1.548, 7.0], [-1.192, -1.032, 7.0]]}, "structure_after_dft": {"cell_A": [[-1.788, 9.291, 0.0], [-7.152, -6.194, 0.0], [0.0, 0.0, 30.1]], "symbols": ["Ga", "Ga", "S", "S", "Ga", "Ga", "S", "S", "Ga", "Ga", "S", "S", "Ga", "Ga", "S", "S", "Ga", "Ga", "S", "S", "Ga", "Ga", "S", "S", "Ga", "Ga", "S", "S", "Pd", "Pd", "Pd", "Pd", "Pd", "Pd", "Pd", "Pd", "Pd", "Pd", "Pd", "Pd", "Pd", "Pd", "Pd", "Pd", "Pd", "Pd", "Pd", "Pd", "Pd", "Pd", "Pd", "Pd", "Pd", "Pd", "Pd", "Pd", "Pd", "Pd", "Pd", "Pd", "Pd", "Pd", "Pd", "Pd", "Pd", "Pd", "Pd", "Pd", "Pd", "Pd", "Pd", "Pd", "Pd", "Pd", "Pd", "Pd", "Pd", "Pd", "Pd", "Pd", "Pd", "Pd", "Pd", "Pd", "Pd", "Pd", "Pd", "Pd"], "positions_A": [[-5.375, -3.094, 21.939], [-5.37, -3.117, 19.502], [-5.383, -1.021, 23.002], [-5.382, -1.022, 18.44], [-7.182, 0.008, 21.937], [-7.206, 0.012, 19.499], [-7.177, 2.08, 22.992], [-7.161, 2.061, 18.336], [-3.591, 0.021, 21.942], [-3.577, 0.039, 19.505], [-3.587, 2.081, 23.017], [-3.603, 2.074, 18.324], [-5.376, 3.102, 21.931], [-5.372, 3.103, 19.479], [-5.382, 5.163, 23.017], [-5.38, 5.179, 18.324], [-0.018, 0.011, 21.894], [-0.018, 0.012, 19.44], [-0.021, 2.067, 22.992], [-0.012, 2.091, 18.336], [-1.806, 3.116, 21.928], [-1.81, 3.122, 19.476], [-1.814, 5.175, 23.016], [-1.804, 5.167, 18.315], [-3.602, 6.2, 21.93], [-3.602, 6.194, 19.479], [-3.585, 8.271, 22.992], [-3.614, 8.269, 18.344], [0.001, -0.001, 16.073], [-0.909, 4.67, 16.137], [-1.788, 2.052, 16.128], [-2.655, -0.55, 16.148], [-3.589, -3.124, 16.137], [-2.669, 6.712, 16.128], [-3.574, 4.128, 16.107], [-4.438, 1.552, 16.137], [-5.363, -1.031, 16.121], [-6.298, -3.618, 16.149], [-6.266, 3.621, 16.127], [-7.135, 1.071, 16.148], [-7.45, 2.581, 13.836], [-6.556, -2.065, 13.836], [-0.298, 1.548, 13.836], [-1.192, -1.032, 13.836], [-3.874, 5.678, 13.836], [-1.192, 6.194, 13.836], [-2.086, 3.613, 13.836], [-2.98, 1.032, 13.836], [-3.874, -1.548, 13.836], [-4.768, -4.129, 13.836], [-4.768, 3.097, 13.836], [-5.662, 0.516, 13.836], [-5.96, 2.065, 11.572], [-5.066, -2.581, 11.572], [-7.748, 4.129, 11.572], [-1.49, 7.742, 11.572], [-2.384, 5.161, 11.572], [-6.854, -0.516, 11.572], [-0.596, 3.097, 11.572], [-1.49, 0.516, 11.572], [-2.384, -2.065, 11.572], [-5.066, 4.645, 11.572], [-3.278, 2.581, 11.572], [-4.172, 0.0, 11.572], [-4.47, 1.548, 9.313], [-5.364, 6.194, 9.313], [-6.258, 3.613, 9.313], [-7.152, 1.032, 9.313], [-0.894, 4.645, 9.313], [-5.364, -1.032, 9.313], [-6.258, -3.613, 9.313], [0.0, 0.0, 9.313], [-2.682, 6.71, 9.313], [-3.576, 4.129, 9.313], [-1.788, 2.065, 9.313], [-2.682, -0.516, 9.313], [-2.98, 1.032, 7.04], [-3.874, 5.678, 7.04], [-4.768, 3.097, 7.04], [-5.662, 0.516, 7.04], [-6.556, -2.065, 7.04], [-3.874, -1.548, 7.04], [-6.556, 5.161, 7.04], [-7.45, 2.581, 7.04], [-1.192, 6.194, 7.04], [-2.086, 3.613, 7.04], [-0.298, 1.548, 7.04], [-1.192, -1.032, 7.04]]}}], "notes_on_the_results": {"notes": ["the sheet is chemically bound, by over 1 J/m², so mixed states may lie in its gap, and the barriers only say where the free sheet's edges would lie"]}, "run_times": ["starting structure from the learned potential PET-MAD, 2 runs (76 to 88 atoms): 53 to 70 s each on 16 vCPUs (AMD EPYC).", "r²SCAN+rVV10 relaxation in our DFT code, 2 runs (76 to 88 atoms): 468 to 553 s each on 16 vCPUs (AMD EPYC).", "r²SCAN+rVV10 single point in our DFT code, 2 runs (76 to 88 atoms): 176 to 240 s each on 60 vCPUs (AMD EPYC).", "r²SCAN+rVV10 single points on the whole and its two parts in our DFT code, 2 runs (76 to 88 atoms): 128 to 249 s each on 16 vCPUs (AMD EPYC, Intel Xeon)."]}